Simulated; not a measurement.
{"formula": "Ba4InIr3O12", "space_group": "C2/m", "property": "surface energy and work function", "of": {"face": "(1 1 0)", "terminations": ["Ba, with O at 0.08 Å, 2 O at 0.50 Å, BaO at 0.75 Å and 2 O at 1.26 Å beneath it as cut", "In, with Ba at 0.64 Å beneath it as cut"]}, "method": {"name": "r²SCAN on a slab", "program": "dft", "known_error": "In our r²SCAN tests on four faces of Fe and Ni, work functions were 0.25 to 1.0 eV too low, and Fe's mean surface energy matched measurement; other magnets' are untested."}, "notes": ["The slab was started in the crystal's magnetic order, and no other was tried at the face.", "The surface stress is rough: in our test on one face of a metal, it went from 0.8 to 1.9 N/m with the mesh and the thickness.", "The moments are sizes, for each element's outermost atoms, however deep those lie. Each is within a sphere whose radius is about 0.4 of its atom's shortest bond, so a change in that bond at the face changes the value by that alone.", "The cut breaks 24.2 Ba–O (2.82 to 3.11 Å) and 5.2 In–O (2.14 to 2.15 Å) bonds per nm², for the two new faces together.", "The slab's two sides differ, so its energy and stress are their means, and any pair of numbers is in the order of the terminations.", "The slab is bare and stoichiometric. A learned potential (PET-OMat) chose its cut and starting positions, from which r²SCAN relaxed it, with its middle held. A reconstruction may have been missed, and no other thickness was tried.", "The values leave out spin–orbit coupling.", "The remaining notes are on the crystal's structure and ground state.", "The ground state's band edges weren't searched for again with spin–orbit coupling, so its gap with that may be too wide. The ground state's two gaps alone don't show whether spin–orbit coupling has inverted the bands.", "Without a U, r²SCAN can turn an insulating oxide or halide with moments into a metal.", "The magnetic orders were compared without spin–orbit coupling, which is strong on Ir, and can change which is lowest.", "r²SCAN can give a metal moments that are too large, or that the real one lacks, and can choose the wrong order."], "values": {"mean_surface_energy_J_per_m2": 0.83, "work_function_eV": [3.29, 3.94], "mean_tensile_surface_stress_averaged_over_directions_N_per_m": 0.7, "outer_atoms_move_out_from_slab_middle_A": [{"Ba": -0.17}, {"In": 0.15}], "moment_within_spheres_of_topmost_atoms_μB": [{"Ir": 0.79}, {"Ir": 0.65}], "their_moment_within_spheres_in_the_crystal_μB": [{"Ir": 0.47}, {"Ir": 0.47}]}, "structure": {"cell": {"a": 10.159, "b": 5.792, "c": 10.41, "beta": 111.26}, "sites": [["Ba", "4i", 0.1295, 0, 0.3806], ["Ba", "4i", 0.2833, 0, 0.8658], ["In", "2a", 0, 0, 0], ["Ir", "2d", 0, 0.5, 0.5], ["Ir", "4i", 0.4223, 0, 0.2395], ["O", "4i", 0.2251, 0, 0.1041], ["O", "4i", 0.3765, 0, 0.6153], ["O", "8j", 0.0212, 0.2584, 0.8623], ["O", "8j", 0.1231, 0.2695, 0.6369]], "relaxed_in": "r²SCAN", "starting_structure": "a guess, made by putting other elements into another crystal's structure, and relaxing or resizing it with learned potentials", "slab": {"atoms": 120, "thickness_A": 14.8, "surface_cell": {"a": 5.85, "b": 19.77, "gamma": 92.1}}}, "ground_state": {"method": "r²SCAN", "program": "dft", "energy_above_hull_meV_per_atom": 0, "magnetic_order": "antiferromagnetic"}, "notes_on_the_results": {"notes": ["Another cut of this face gives 0.82 J/m².", "The remaining notes are on the crystal's structure and ground state.", "The ground state's Fermi level lies about 0.4 eV below a gap of about 0.3 eV, with 4 holes between them for every 40 atoms."]}, "run_times": {"this_property": ["The learned potential PET-OMat, first guess at the structure, which DFT may not use (40 atoms): 9 s on 4 vCPUs (AMD EPYC).", "The learned potential PET-OMat, screening and relaxations of candidate slabs, 5 runs: from 11 s (at most 96 atoms) to 11 min (at most 159 atoms, 8 faces) on 16 vCPUs, summing to 21 min.", "r²SCAN relaxation in a fixed cell, 6 runs (spin-polarised, cell with vacuum): from 2.9 min (40 atoms, 49 k-points, 6 steps) to 25 min (120 atoms, 14 k-points, 9 steps) on 16 vCPUs, summing to 78 min.", "r²SCAN single point, 10 runs (spin-polarised): from 2.8 min (40 atoms, 100 k-points, cell with vacuum) to 16 min (120 atoms, 30 k-points, cell with vacuum) on 16 vCPUs, summing to 88 min.", "Together these used 50 vCPU-hours.", "These runs were for 6 cuts of its faces together."]}}